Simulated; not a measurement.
{"film": "WSi2", "face": "tetragonal WSi₂(112)", "precursor": "W(CO)6", "co_reactants": ["SiH2I2"], "about": "A calculated cycle of thermal atomic layer deposition (ALD), in growth on one face of the film itself, so it says nothing of nucleation on another material. Its values are calculated, and use a measurement only where they say so. The precursor and the process may never have been tried, and volatility wasn't calculated. * marks an adsorbed species, (g) a gas and (s) a solid. Formulas show which atoms are joined, and no multiple bonds.", "caveat": "In rev-vdW-DF2's tests of this slab with Cl, CO and an adatom, a finer k-mesh than the energies' moved an energy of adsorption by up to 0.005 eV (0.3%), a wider cell (where the site was the same) by 0.04 eV (2.4%), and more held layers by 0.09 eV (5.5%), where the percentages are of those energies' mean size. Its outer atoms shift off their symmetric places, in patterns that lie within 0.02 eV a cell of one another. The film is taken to be this form of the crystal, though it may grow in another, or be amorphous.", "series": ["Thermal ALD on tetragonal WSi₂(112) with SiH2I2, in which the metal's precursor changes", "Thermal ALD on tetragonal WSi₂(112) from W(CO)6, in which the co-reactant changes", "Thermal ALD from W(CO)6 and SiH2I2, in which the film or its face changes"], "conditions": "W(CO)6 at 10 Pa for 2 s, then SiH2I2 at 100 Pa for 10 s, each followed by 5 s in vacuum.", "method": {"slab": "The slab was cut from the crystal at rev-vdW-DF2's lattice (a = 3.226, c = 7.858 Å), and is 8.4 Å thick, with its lowest 57% of atoms held and Si outermost. In rev-vdW-DF2 it had the lowest surface energy of 19 endings of 9 low-index faces that aren't polar, each in its smallest cell, at chemical potentials midway between those of the film's equilibria with its two neighbouring solids.", "dft": "Plane-wave PAW DFT in our DFT code. Each adsorbed fragment and each step was calculated alone on a slab about 11 to 14 Å wide. Learned potentials proposed poses and paths, and rev-vdW-DF2 gave the structures and the adsorbates' harmonic vibrations. r²SCAN+rVV10, optB88-vdW and RPBE are single points on those. optB88-vdW is close kin to rev-vdW-DF2, so their agreement shows little. RPBE has no dispersion, and can leave a molecule unbound on those structures, which acts as a false barrier to its landing, so its kinetics means little for bulky precursors.", "network": "The steps were listed by rule: the loss of each ligand, the scissions of small fragments, chosen transfers of H and of ligands, and the ways to volatile products. A step outside that list may be faster. A metal complex or silane that any of our cycles doses is taken only in the pose in which it lands, even where a step makes it on the face. Some have a form that is lower by 0.2 to about 2 eV, so such a step can be far too slow. No step here joins C* to C2*, which can matter. ", "rates": "Harmonic transition-state theory, on the adsorbates' own modes less a saddle's lowest, with those under 50 cm⁻¹ raised to that, and ideal gases with their full entropy. There's no tunnelling, and equivalent paths count once. Diffusion and a molecule's landing in its adsorbed state are assumed to have no barrier. An atom joins or leaves a solid, with no barrier, as a bare adatom. On a flat face a lone one usually lies well above the solid, so the last ligand may leave more easily at a real step or island. A metal atom can also do so with one of the face's O, as at a kink, and in a further run with one halogen. Either can give etching, which may or may not be real. Where DFT's layers of a compound film's own elements, or of Al or Zn, gather into islands, atoms also pass straight between those and the solids, which can speed etching as well as growth, though a step's values are a lone adatom's. Other atoms first have to leave theirs.", "simulation": "Our own mean-field rate equations, with 15 sites a nm² and nothing fitted to measurements, ran from the clean face for up to 100 cycles. Residues can go on building up for thousands, so even a growth that isn't marked as still changing may later fall, or stop. By-products never return, one with a metal, Si or B but no C or H leaves no faster than its vapour pressure in that functional allows (where it isn't also a reactant, and the calculated solids and 100 Pa of O2 can make it up; RPBE's is often many powers of ten above the others', and can give false etching), and the face keeps its structure. In a cycle, residues stay on top and block the face, and a solid that their chemical potentials favour is only noted. The precursor was also run by itself, on the steps that all its cycles on this face share, and once more with its metal's carbides, nitrides, oxides and phosphides free to grow and one atomic layer of the film within reach. Any carbon of its own can also become graphite, with no barrier, in a third such run, and in no other. In those three its own O, and its N except on a nitride, are crowded as its other fragments are. No other solid has a surface of its own, so the model can miss the growth of an oxide that ends a real window. The cycles ended sooner only where they repeated exactly, or were very slow to integrate. Any others are marked as still changing if their deposit varied by over 5% plus 0.005 atoms a nm² in the last 30, unless they swing. A swing's mean can depend on the time steps. The metal and each calculated compound of the film's two elements can grow, with no barrier to nucleation or to mixing, though a bare metal atom reaches a compound only through its pure solid, and one atomic layer of the earlier film can react in each cycle, or in the whole of a reactant's run by itself. Many windows rest on that depth. Si or B that nothing takes up stays adsorbed, so its dose limits itself by assumption. Bare foreign adatoms that are under 1e-20 a site name no solid, unless the face also holds islands of them, or bare carbon chains. A gas whose solids weren't calculated is assumed to have another halide's vapour pressure: WI3 takes WCl3's and WI4 takes WCl4's. In rev-vdW-DF2 at 300 °C, 37 pairs of one metal's like chlorides, bromides and iodides, of which at least one was under 100 Pa, differed by a mean 0.8 powers of ten (6% of the free energy of vaporisation), and Mo's and Rh's fluorides by up to 4.", "crowding": "A fragment's binding weakens as in DFT's layers of it, or of one with the same two or more atoms other than H, and steeply beyond the densest, which a small cell can make too sharp for a large ligand. Any other, and NH3, is raised by the layer's spreading pressure times its van der Waals footprint, and if it's volatile by at most its binding. Any attraction in DFT's layers is left out, unless single atoms gather into islands. A gas with a calculated vapour pressure counts as volatile above 1e-4 Pa, a sharp switch that can itself start or stop the growth. Only this cycle's own layers lend their curves, so another cycle on this face may crowd the same fragment differently. A molecule that may lie on top of the layer takes almost no room, so one that evaporates slowly can pile up past a layer. A metal complex's saddle is raised as its reactants are, and any other by the mean of its two sides. There are no hydrogen bonds between unlike species, so NH3 and H2O are hindered too much. In 5678 of our rev-vdW-DF2 calculations of a fragment or a saddle in a layer of another, made after this rule was chosen, the mean rise was 0.52 eV, and 0.80 eV by this rule, whose mean error was 0.50 eV (77% of the rises' mean size). 40% of those layers were of O, CO, Cl or F, and 75% on pure metals. A full layer can jam, since a step's products need their whole size in it, which can give a false lack of growth. Growth can be very sensitive to those sizes: making one residue 7% smaller cut one cycle's a hundredfold, and giving fragments that differ only in H their own sizes, in place of one, moved some onsets by over 200 K, in several functionals alike. The model also assumes that H crowds only H, that bare metal atoms crowd only each other, that a co-reactant's own O, N, halogen, Si, B, Al or Zn species crowd only each other (but for O beside a halide or oxide precursor), and that all the rest crowd each other. In DFT's layers those groups do crowd each other. The assumption stands in for a real layer's defects and for reactions on top of it, so the groups' amounts can add up to more than a real face holds. One further run has a single group."}, "checks_against_measurements": ["This model missed our pass mark against published processes (70% of each outcome right, and temperatures within 50 K, better than guessing their median and 75% in order). So did an earlier version, whose cases guided its changes. It ran at its own doses, on flat faces, and is fitted to no case, but wasn't built blind to any. Growth counted, self-limited or not, at any temperature that the paper tried, unless one foreign solid stayed favoured. The figures are rev-vdW-DF2's. Its new cases are too few for a pass. Of 6 processes that grew the metal, it grew it in 3, but all of those are just old cases with one more dose. In 6 that grew an oxide or a nitride, it grew no metal, but nothing else either. For 7 precursors, its temperatures of decomposition were a mean 219 K from the published ones (42% of the absolute temperature; +162 K with its sign), or 120 K (23%; +40 K) if their carbon can become graphite, against 85 K for guessing their median. Many of the published ones are only upper bounds, and one is disputed. On the old cases, which are no test of the changes, it grew the metal in 19 of the 24 that did (RPBE in 4, and rev-vdW-DF2 in 2 if every adsorbate crowds every other), and wrongly in 3 of the 11 that didn't. It was off by 78 K (16%; +58 K) in 18 lowest reported temperatures of growth, against 47 K for guessing, and by 267 K (50%; +255 K) in 8 of decomposition, or 126 K (24%; +37 K) with graphite, against 86 K. Temperatures outside 50 to 650 °C count as those ends, and without graphite 9 of the 15 precursors didn't decompose below 650 °C. Most of the processes that grew the metal burn the ligands of Ru, Rh or Ir, and none confirms the model's growth from a chloride, or of a silicide or an aluminide.", "Against the tabulated enthalpies of 26 whole reactions of 12 precursors (halides, carbonyls and RuO₄), for each molecule of precursor, the mean absolute error was 1.57 eV (47% of the mean size) in rev-vdW-DF2, 1.59 (47%) in r²SCAN+rVV10, 1.94 (57%) in optB88-vdW and 1.76 (52%) in RPBE. Every one was too far uphill in every method, so the methods' spread doesn't show this error. VASP repeated three of them in all but RPBE, and was a further 0.05 to 0.36 eV uphill (2% to 13% of the error). In rev-vdW-DF2, 93 differences between them of over 0.3 eV (5.1 on average) were 15% off, and 95% had the right sign. So rev-vdW-DF2 missed our pass mark (0.5 eV and 15%). For 3 that burn two precursors' ligands, the mean absolute error was 5.53 eV (8.9% of the mean size) in rev-vdW-DF2, 4.46 (7.1%) in r²SCAN+rVV10, 5.67 (9.1%) in optB88-vdW and 4.88 (7.8%) in RPBE. So rev-vdW-DF2 missed our pass mark (the same).", "Against 15 barriers of small molecules on Ru, Rh, Ir and NiAl, derived from measurements (three are those of functionals that match molecular beams, one of them RPBE), the mean absolute error was 0.41 eV (46% of the mean size) in rev-vdW-DF2, 0.50 (55%) in r²SCAN+rVV10, 0.35 (39%) in optB88-vdW and 0.16 (18%) in RPBE. On average rev-vdW-DF2 put the 7 from the gas 0.56 eV (77%) too low, the 5 splittings on the surface 0.29 eV (31%) too low and the 3 recombinations 0.28 eV (22%) too high. In rev-vdW-DF2, 29 differences between them of over 0.2 eV (0.87 on average) were 58% off, and 86% had the right sign. So rev-vdW-DF2 missed our pass mark (0.2 eV and 25%, with differences under 50% off and 85% right in sign). RPBE met it. Trends between faces are barely tested. No measured case had a halogen, a precursor or a large ligand, or was on Mo or a silicide.", "Against 9 binding energies of H, O and small molecules on Ru, Rh and Ir, derived from measurements, the mean absolute error was 0.33 eV (29% of the mean size) in rev-vdW-DF2, 0.49 (43%) in r²SCAN+rVV10, 0.33 (29%) in optB88-vdW and 0.29 (25%) in RPBE. In rev-vdW-DF2, all of them were too strong. RPBE's error is mostly that of NH₃ and two alkanes, which it binds too weakly or not at all. In rev-vdW-DF2, 7 differences between them of over 0.2 eV (0.61 on average) were 25% off, and 100% had the right sign. So rev-vdW-DF2 missed our pass mark (0.2 eV and 25%, with differences under 50% off and 85% right in sign). Trends between faces are barely tested. No measured case had a halogen, a precursor or a large ligand, or was on Mo or a compound."], "this_network": {"fragments": 61, "steps": {"with a saddle": 80, "with no saddle on their lowest proposed path": 5, "with an estimated top": 2, "dropped, since a fragment of theirs falls apart by itself": 1}, "layers": 15}, "how_steps_are_given": "Each functional's list is the reaction energy and the barrier (electronic, in eV), and log10 of the rate constant per second at 200, 300 and 400 °C. All are for the bare face, and count from reactants that lie apart, so crowding changes them. A rate is the constant times each reactant's coverage, and a landing's is for one site at its dose's pressure. The bonds and the prefactor are rev-vdW-DF2's, and the prefactor goes with the electronic barrier at 300 °C. The lists of fastest steps rank only scissions, chosen transfers and desorption, and not additions or most other reverse steps, which may be faster.", "cycle": {"simulation": "rev-vdW-DF2's at 250 °C", "outcome": "unlimited growth, off the film's composition, with solid WC favoured", "its last cycle's balance for each W atom, to two figures, without traces but with side reactions, which an endless supply of gas can make huge": "W(CO)6(g) + 0.058 SiH2I2(g) → 0.021 WSi2(s) + 0.96 W(s) + 6 CO(g) + 0.085 HI(g)", "route": "One closed route along that cycle's net flows, for one unit of W. Others run beside it, so its net reaction needn't be the balance. On balance this route takes up no SiH2I2.", "net": {"reaction": "W(CO)6(g) → W(s) + 6 CO(g)", "electronic energy, and free energy at 200, 300 and 400 °C with each gas at 1 bar, in eV": {"rev-vdW-DF2": [4.96, 1.2, 0.48, -0.22], "r²SCAN+rVV10": [5.09, 1.32, 0.61, -0.1], "optB88-vdW": [4.96, 1.2, 0.48, -0.22], "RPBE": [4.41, 0.64, -0.07, -0.78]}, "agreement": "The functionals disagree on the sign at 300 °C, where they differ by up to 0.68 eV, or 166% of its mean size.", "by_other_methods": {"about": "Enthalpy at 298 K, partly from measurement. The gases and the solid's free atoms are in each method, in Gaussians, with rev-vdW-DF2's vibrations. The atoms condense by their elements' measured enthalpies of sublimation (CRC Handbook, 2000), and a compound forms from its elements in rev-vdW-DF2. It has no spin–orbit coupling, whose lowering of a heavy atom would put deposition further downhill. No rate or simulation uses it. Against the tabulated enthalpies of 12 reductions of gaseous halides and oxides by H₂, the mean absolute error was 0.46 eV (20% of the mean size) in ωB97M-V, 0.55 (23%) in ωB97M(2) and 0.35 (15%) in CCSD(T). So ωB97M-V missed our pass mark (0.5 eV and 15%). On the 26 reactions by which the slabs' methods were checked, the mean absolute error was 0.72 eV (21% of the mean size) in ωB97M-V, 0.85 (25%) in ωB97M(2) and 0.32 (9.4%) in CCSD(T). On the 3 that burn ligands, the mean absolute error was 1.68 eV (2.7% of the mean size) in ωB97M-V, 1.68 (2.7%) in ωB97M(2) and 0.32 (2.1%) in CCSD(T) (on the 1 that gave a value). No scored case had Rh or Ir.", "enthalpy_at_25_°C_eV": {"CCSD(T)": 2.73, "ωB97M-V": 2.24, "ωB97M(2)": 3.42}}}, "doses": [{"dose": "W(CO)6", "sum": "W(CO)6(g) → W(CO)2* + 4 CO(g)", "steps": [{"step": "W(CO)6(g) → W(CO)6*", "rev-vdW-DF2": [-0.75, 0.0, 3.6, 3.6, 3.6], "r²SCAN+rVV10": [-0.94, 0.0, 3.6, 3.6, 3.6], "optB88-vdW": [-0.85, 0.0, 3.6, 3.6, 3.6], "RPBE": [0.83, 0.83, -11.0, -9.3, -8.1]}, {"step": "W(CO)6* → W(CO)5* + CO*", "rev-vdW-DF2": [-0.4, 0.28, 8.9, 9.4, 9.8], "r²SCAN+rVV10": [-0.49, 0.18, 10.0, 10.3, 10.5], "optB88-vdW": [0.37, 8.0, 8.6, 9.1], "RPBE": [-0.07, 0.5, 6.6, 7.5, 8.2], "bonds_at_the_saddle": "W–C 2.74 Å", "log10_prefactor": 11.9}, {"step": "W(CO)5* → W(CO)4* + CO*", "rev-vdW-DF2": [-0.48, 6.4, 7.7, 8.6], "r²SCAN+rVV10": [-0.35, 0.78, 5.0, 6.5, 7.5], "optB88-vdW": [-0.27, 0.68, 6.1, 7.4, 8.3], "RPBE": [-0.35, 0.35, 9.6, 10.3, 10.8], "bonds_at_the_saddle": "W–C 2.99 Å", "log10_prefactor": 13.4}, {"step": "W(CO)4* → W(CO)3* + CO*", "note": "Its lowest proposed path had no saddle. Any further barrier is the height of a pose on that path over the lowest one.", "rev-vdW-DF2": [-0.21, 10.1, 10.6, 11.1], "r²SCAN+rVV10": [-0.13, 10.0, 10.6, 11.0], "optB88-vdW": [-0.24, 0.24, 10.5, 11.0, 11.4], "RPBE": [-0.45, 0.05, 12.5, 12.7, 12.8], "log10_prefactor": 13.2}, {"step": "W(CO)3* → W(CO)2* + CO*", "rev-vdW-DF2": [0.47, 0.75, 4.9, 6.2, 7.2], "r²SCAN+rVV10": [0.54, 0.83, 4.1, 5.6, 6.6], "optB88-vdW": [0.45, 0.78, 4.5, 5.9, 6.9], "RPBE": [0.47, 0.87, 3.6, 5.2, 6.3], "bonds_at_the_saddle": "W–C 2.30 Å", "log10_prefactor": 12.8}, {"step": "CO* → CO(g)", "times": "4", "rev-vdW-DF2": [0.85, 0.85, 7.6, 9.1, 10.0], "r²SCAN+rVV10": [0.83, 0.83, 7.9, 9.3, 10.2], "optB88-vdW": [0.82, 0.82, 7.9, 9.3, 10.2], "RPBE": [0.4, 0.4, 12.5, 13.1, 13.1], "log10_prefactor": 16.5}]}, {"dose": "SiH2I2", "sum": "W(CO)2* → W(s) + 2 CO(g)", "steps": [{"step": "W(CO)2* → W(CO)* + CO*", "rev-vdW-DF2": [1.36, 1.37, -2.3, 0.2, 2.0], "r²SCAN+rVV10": [1.5, 1.5, -3.2, -0.5, 1.4], "optB88-vdW": [1.35, 1.39, -2.5, 0.0, 1.8], "RPBE": [1.43, 1.55, -4.2, -1.4, 0.6], "bonds_at_the_saddle": "W–C 2.56 Å", "log10_prefactor": 12.2}, {"step": "W(CO)* → W* + CO*", "rev-vdW-DF2": [1.33, 1.33, -1.6, 1.0, 2.6], "r²SCAN+rVV10": [1.52, 1.52, -3.6, -0.7, 1.3], "optB88-vdW": [1.31, 1.31, -1.4, 1.0, 2.7], "RPBE": [1.48, 1.48, -3.7, -1.0, 0.9], "bonds_at_the_saddle": "W–C 2.76 Å", "log10_prefactor": 12.6}, {"step": "CO* → CO(g)", "times": "2", "values": "as above"}, {"step": "W* → W(s)", "reaction_energy_eV": {"rev-vdW-DF2": -1.45, "r²SCAN+rVV10": -1.53, "optB88-vdW": -1.44, "RPBE": -1.31}}]}]}, "competing_reactions": {"fastest_steps_of_each_reactant_and_ligand": {"W(CO)6*": [{"step": "W(CO)6* → W(CO)6(g)", "rev-vdW-DF2": [0.75, 0.75, 10.9, 12.2, 13.0], "r²SCAN+rVV10": [0.94, 0.94, 8.9, 10.5, 11.6], "optB88-vdW": [0.85, 0.85, 9.8, 11.3, 12.3], "RPBE": [-0.83, 0.0, 13.0, 13.1, 13.1], "log10_prefactor": 18.7}, {"step": "W(CO)6* → W(CO)5* + CO*", "values": "as above"}], "SiH2I2*": [{"step": "SiH2I2* → SiH2I2(g)", "rev-vdW-DF2": [0.63, 0.63, 10.7, 11.7, 12.3], "r²SCAN+rVV10": [0.66, 0.66, 10.4, 11.4, 12.1], "optB88-vdW": [0.7, 0.7, 9.9, 11.0, 11.8], "RPBE": [-0.18, 0.0, 13.0, 13.1, 13.1], "log10_prefactor": 17.2}, {"step": "SiH2I2* → SiH2I* + I*", "rev-vdW-DF2": [-1.4, 0.16, 11.1, 11.4, 11.6], "r²SCAN+rVV10": [-1.54, 0.23, 10.4, 10.8, 11.1], "optB88-vdW": [-1.41, 0.21, 10.6, 10.9, 11.2], "RPBE": [-1.44, 0.33, 9.4, 9.9, 10.3], "bonds_at_the_saddle": "Si–I 2.55 Å", "log10_prefactor": 12.8}, {"step": "SiH2I2* → SiHI2* + H*", "rev-vdW-DF2": [-1.31, 0.18, 11.1, 11.3, 11.5], "r²SCAN+rVV10": [-1.46, 0.25, 10.4, 10.8, 11.1], "optB88-vdW": [-1.31, 0.22, 10.7, 11.0, 11.2], "RPBE": [-1.27, 0.28, 10.1, 10.5, 10.8], "bonds_at_the_saddle": "Si–H 1.58 Å", "log10_prefactor": 13.0}], "CO*": [{"step": "CO* → CO(g)", "values": "as above"}, {"step": "CO* → C* + O*", "rev-vdW-DF2": [-0.71, 0.88, 3.2, 4.7, 5.8], "r²SCAN+rVV10": [-0.95, 0.74, 4.6, 5.9, 6.8], "optB88-vdW": [-0.78, 0.86, 3.4, 4.9, 5.9], "RPBE": [-0.42, 1.13, 0.5, 2.5, 3.9], "bonds_at_the_saddle": "C–O 1.80 Å", "log10_prefactor": 12.4}]}, "the_precursor_alone": {"about": "One dose and purge of the precursor on the clean face at 400 °C, in rev-vdW-DF2's simulation.", "gases_given_off_less_taken_up_per_nm2": {"CO(g)": 170, "W(CO)6(g)": -28}, "left_on_each_nm2": {}, "one_of_its_routes": "W(CO)6(g) → W(s) + 6 CO(g)", "steps": [{"step": "W(CO)6(g) → W(CO)6*", "values": "as above"}, {"step": "W(CO)6* → W(CO)5* + CO*", "values": "as above"}, {"step": "W(CO)5* → W(CO)4* + CO*", "values": "as above"}, {"step": "W(CO)4* → W(CO)3* + CO*", "values": "as above"}, {"step": "W(CO)3* → W(CO)2* + CO*", "values": "as above"}, {"step": "W(CO)2* → W(CO)* + CO*", "values": "as above"}, {"step": "W(CO)* → W* + CO*", "values": "as above"}, {"step": "CO* → CO(g)", "times": "6", "values": "as above"}, {"step": "W* → W(s)", "values": "as above"}]}, "by_thermodynamics": {"about": "Each reactant's most favourable overall reaction by itself or with the film, whatever its rate, among the calculated solids and this network's gases, by rev-vdW-DF2's free energy at 300 °C.", "W(CO)6": {"reaction": "8/3 WSi2(s) + W(CO)6(g) → 3 SiO2(s) + 7/3 SiC(s) + 11/3 WC(s)", "electronic energy, and free energy at 200, 300 and 400 °C with each gas at 1 bar, in eV": {"rev-vdW-DF2": [-17.52, -15.44, -15.01, -14.57], "r²SCAN+rVV10": [-19.29, -17.21, -16.78, -16.34], "optB88-vdW": [-18.5, -16.43, -16.0, -15.56], "RPBE": [-12.77, -10.7, -10.27, -9.83]}, "agreement": "The functionals agree on the sign at 300 °C, where they differ by up to 6.51 eV, or 45% of its mean size."}, "SiH2I2": {"reaction": "SiH2I2(g) → 1/2 Si(s) + 1/2 SiI4(g) + H2(g)", "electronic energy, and free energy at 200, 300 and 400 °C with each gas at 1 bar, in eV": {"rev-vdW-DF2": [-0.11, -0.32, -0.35], "r²SCAN+rVV10": [-0.06, -0.24, -0.27, -0.3], "optB88-vdW": [-0.1, -0.27, -0.3, -0.34], "RPBE": [0.06, -0.11, -0.14, -0.17]}}}, "decomposition_in_the_gas": {"method": "Single points in Gaussian bases in our DFT code, on PBE0-D3(BJ) structures, for the single steps that a search with the learned potential OrbMol-v2 found likeliest. Saddles have transition-state theory's rates, and bonds that break without one a ceiling, from rejoining at every collision. The rates are for 10 Pa of the vapour in 100 Pa of N2, and are forward ones alone, so less is lost where the products rejoin. Surfaces, chains and routes of several steps aren't counted, and can be far faster. Against 5 measured rates of silanes' and aluminium alkyls' eliminations at high pressure, the rates were off by a mean factor of 18.1 in ωB97M-V, 19.8 in PBE0-D3(BJ) and 86.0 in r²SCAN-D4. As free-energy barriers, in ωB97M-V, 8 differences between them of over 0.2 eV (0.68 on average) were 29% off, and 100% had the right sign. So ωB97M-V missed our pass mark (tenfold, with differences under 50% off and 85% right in sign). No transition metal's rate was checked, nor the slowing at low pressure. These rates aren't in the simulation.", "W(CO)6": {"no_result": "It isn't given here."}, "SiH2I2": {"fastest_at_400_°C": "SiH2I2 → SiHI + HI", "log10 of the calculated channels' forward rate per second at 200, 300 and 400 °C": {"ωB97M-V": [-13.2, -8.7, -5.7], "PBE0-D3(BJ)": [-14.2, -9.5, -6.2], "r²SCAN-D4": [-14.1, -9.3, -6.1], "ωB97M(2)": [-13.8, -9.3, -6.1], "CCSD(T)": [-13.5, -9.0, -5.8]}}}}, "simulated_growth": {"about": "Simulated every 25 °C. Growth is the metal's atoms a nm² in the last cycle, and counts from 0.15. It's unlimited, as in chemical vapour deposition, if it's over 30 or if a dose of the precursor by itself still deposits over a quarter as much after 200 to 1,900 s of it, on the shared steps, which lack any traps or routes that this cycle's add. That deposit may then still be changing, by tenfold or more. What one reactant deposits otherwise is named at about that share, and etching is a net loss of the metal. Such rates assume an endless supply of gas. Self-limited growth needn't be saturated, since the cycle may clear the residues that stop a reactant by itself. A window is where growth is self-limited, the metal's share of the deposit is within 9 at.% of the film's, the precursor doesn't go on depositing with its residues, and no foreign solid is named. One is named only if it's favoured at the end of every dose (in unlimited growth, of the precursor's), among the elements and the incomplete set of compounds, nearly all binary, that were calculated. The face also has to hold over one atom a nm² of each of its foreign elements, even if only in whole ligands, so a solid may be favoured within a window too. Of several, the one that gains most for each of its atoms is named, though another may be more stable. All four functionals put every checked deposition from a halide, a carbonyl or RuO4 too far uphill, by about half of its enthalpy's mean size, so a lack of growth, or etching, may be false even where they agree.", "doubt": "Any metal from the precursor by itself grows at this compound face's rates, though it would soon cover the face, so such growth may be false. The precursor's carbon has no sink in the model's main runs, so any that stays shuts the face, and limits the growth by assumption. A lack of deposition by the precursor alone, or a window's upper end, is therefore no sign that it's stable. In the other limit, if its carbon can also become graphite with no barrier, which may be too easy, the precursor alone first goes on depositing at 250 °C in rev-vdW-DF2. Only bare C atoms and chains become graphite, so any other fragments can jam the face, and delay that by over 100 K. Near or below the simulated amounts of I*, DFT's layers rebuild the face or react, so their saturation is unsure, and a real face may go on reacting.", "rev-vdW-DF2": {"outcomes": {"50 to 75 °C": "no growth of WSi2, with solid C favoured", "100 to 200 °C": "no growth of WSi2, with solid SiC favoured", "225 °C": "no growth of WSi2, with solid WC favoured", "250 to 350 °C": "unlimited growth, off the film's composition, with solid WC favoured", "375 °C": "unlimited growth, off the film's composition, with solid WC favoured; the precursor by itself deposits more if its residues can form WC", "400 to 450 °C": "unlimited growth, off the film's composition", "475 to 650 °C": "unlimited growth"}, "°C": [100, 150, 200, 250, 300, 350, 400], "W in a cycle": [0, 0, 0.012, 0.59, 3.3, 7.6, 15], "Si in a cycle": [0, 0, 0.023, 0.033, 0.32, 1.4, 5.9], "W from the precursor alone, with no sink for its carbon": [0, 0, 0, 0.18, 2.6, 7.4, 15], "W from the precursor alone, if its residues can form solids, and its carbon graphite, with no barrier": [0, 0, 0, 0.18, 2.6, 7.8, 11], "still_changing_in_the_last_cycle": "375 to 450 °C", "C left in broken ligands by its first dose": [0, 0, 0, 0, 0, 0, 0.0083], "at_225_°C_where_the_cycles_give_no_growth": {"left_on_each_nm2": {"W(CO)2*": 3.7, "I*": 2.7, "H*": 1.9, "WI3*": 1.1}, "most_limiting_step": "W(CO)* → W* + CO*, in the dose and purge of SiH2I2. Its barrier on the bare face is 1.33 eV. Made ten times faster both ways, it raises the growth a few cycles later from 0.097 to 0.29, the most of 9 tried that pile up no residue. Over the last 20 of 200 more cycles the mean growth is 0.29 with that haste, and 0.099 without. It makes a bare adatom, which real growth may not need."}}, "r²SCAN+rVV10": {"outcomes": {"50 to 100 °C": "no growth of WSi2, with solid C favoured", "125 to 225 °C": "no growth of WSi2, with solid SiC favoured", "250 °C": "no growth of WSi2, with solid WC favoured", "275 to 375 °C": "unlimited growth, off the film's composition, with solid C favoured", "400 °C": "unlimited growth, off the film's composition, with solid C favoured; the precursor by itself deposits more if its residues can form WC", "425 to 550 °C": "unlimited growth, off the film's composition, with solid C favoured", "575 °C": "unlimited growth, off the film's composition, with solid SiO2 favoured", "600 to 650 °C": "unlimited growth, off the film's composition"}, "°C": [100, 150, 200, 250, 300, 350, 400], "W in a cycle": [0, 0, 0, 0.02, 1.2, 4.5, 13], "Si in a cycle": [0, 0, 0, 0.0093, 0.021, 0.2, 0.97], "W from the precursor alone, with no sink for its carbon": [0, 0, 0, 0.0098, 0.39, 4.3, 11], "the same if its residues can form solids": [0, 0, 0, 0.0098, 0.39, 4.5, 16], "W from the precursor alone, if its residues can form solids, and its carbon graphite, with no barrier": [0, 0, 0, 0.0098, 0.39, 4.5, 16], "still_changing_in_the_last_cycle": "250 and 400 to 450 °C", "C left in broken ligands by its first dose": [0, 0, 0, 0, 0, 0, 0.011], "at_250_°C_where_the_cycles_give_no_growth": {"left_on_each_nm2": {"W(CO)2*": 3.7, "I*": 3.0, "H*": 2.5, "WI3*": 0.84}, "most_limiting_step": "W(CO)* → W* + CO*, in the dose and purge of SiH2I2. Its barrier on the bare face is 1.52 eV. Made ten times faster both ways, it raises the growth a few cycles later from 0.022 to 0.11, the most of 13 tried that pile up no residue. Over the last 20 of 200 more cycles the mean growth is 0.12 with that haste, and 0.033 without. It makes a bare adatom, which real growth may not need."}}, "optB88-vdW": {"outcomes": {"50 to 75 °C": "no growth of WSi2, with solid C favoured", "100 to 175 °C": "no growth of WSi2, with solid SiC favoured", "200 °C": "no growth of WSi2, with solid WC favoured", "225 to 350 °C": "unlimited growth, off the film's composition, with solid WC favoured", "375 °C": "unlimited growth, off the film's composition, with solid C favoured; the precursor by itself deposits more if its residues can form WC", "400 °C": "unlimited growth, off the film's composition; the precursor by itself deposits more if its residues can form WC", "425 to 475 °C": "unlimited growth, off the film's composition", "500 to 650 °C": "unlimited growth"}, "°C": [100, 150, 200, 250, 300, 350, 400], "W in a cycle": [0, 0, 0.015, 0.85, 3.6, 9.4, 17], "Si in a cycle": [0, 0, 0, 0.024, 0.16, 0.8, 3.5], "W from the precursor alone, with no sink for its carbon": [0, 0, 0, 0.26, 3.2, 9.2, 7.7], "the same if its residues can form solids": [0, 0, 0, 0.26, 3.2, 9.7, 12], "W from the precursor alone, if its residues can form solids, and its carbon graphite, with no barrier": [0, 0, 0, 0.26, 3.2, 9.7, 12], "still_changing_in_the_last_cycle": "200 and 375 to 475 °C", "C left in broken ligands by its first dose": [0, 0, 0, 0, 0, 0, 0.008], "at_200_°C_where_the_cycles_give_no_growth": {"left_on_each_nm2": {"I*": 4.7, "H*": 3.9, "W(CO)2*": 3.8, "WI3*": 0.052}, "most_limiting_step": "W(CO)* → W* + CO*, in the dose and purge of SiH2I2. Its barrier on the bare face is 1.31 eV. Made ten times faster both ways, it raises the growth a few cycles later from 0.016 to 0.056, the most of 14 tried that pile up no residue. Over the last 20 of 200 more cycles the mean growth is 0.06 with that haste, and 0.018 without. It makes a bare adatom, which real growth may not need."}}, "RPBE": {"outcomes": {"50 to 650 °C": "no growth of WSi2"}, "°C": [100, 150, 200, 250, 300, 350, 400], "W in a cycle": [0, 0, 0, 0, 0, 0, 0], "Si in a cycle": [0, 0, 0, 0, 0, 0, 0], "W from the precursor alone, with no sink for its carbon": [0, 0, 0, 0, 0, 0, 0], "W from the precursor alone, if its residues can form solids, and its carbon graphite, with no barrier": [0, 0, 0, 0, 0, 0, 0], "C left in broken ligands by its first dose": [0, 0, 0, 0, 0, 0, 0], "at_400_°C_where_the_cycles_give_no_growth": {"left_on_each_nm2": {"Si*": 2.4, "I*": 0.7, "H*": 0.12}}}, "rev-vdW-DF2, if every adsorbate crowds every other": {"50 to 175 °C": "no growth of WSi2, with solid C favoured", "200 to 225 °C": "no growth of WSi2, with solid WC favoured", "250 to 350 °C": "no growth of WSi2", "375 °C": "no growth of WSi2; the precursor by itself deposits more if its residues can form WC", "400 to 650 °C": "no growth of WSi2"}, "rev-vdW-DF2, if a metal atom can join or leave the film with one halogen, as at a kink": {"50 to 75 °C": "no growth of WSi2, with solid C favoured", "100 to 200 °C": "no growth of WSi2, with solid SiC favoured", "225 °C": "no growth of WSi2, with solid WC favoured", "250 to 350 °C": "unlimited growth, off the film's composition, with solid WC favoured", "375 °C": "unlimited growth, off the film's composition, with solid WC favoured; the precursor by itself deposits more if its residues can form WC", "400 to 450 °C": "unlimited growth, off the film's composition", "475 to 650 °C": "unlimited growth"}}, "one_simulated_cycle": {"about": "Cycle 100 of rev-vdW-DF2's simulation at 250 °C, on each nm². Only the largest amounts are given.", "doses": [{"dose": "W(CO)6", "gases_given_off_less_taken_up": {"CO(g)": 2.7, "W(CO)6(g)": -0.59, "HI(g)": 0.015}, "left_after_its_purge": {"W(CO)2*": 3.6, "I*": 3.1, "H*": 1.3, "WI3*": 0.88}, "change_in_solids": {"W(s)": 0.17}}, {"dose": "SiH2I2", "gases_given_off_less_taken_up": {"CO(g)": 0.87, "HI(g)": 0.035, "SiH2I2(g)": -0.034, "H2(g)": 0.0063, "I2(g)": 0.005}, "left_after_its_purge": {"W(CO)2*": 3.2, "I*": 3.1, "H*": 1.3, "WI3*": 0.9}, "change_in_solids": {"W(s)": 0.4}}]}, "simulated_window_up_to_400_°C": {"rev-vdW-DF2": "none", "r²SCAN+rVV10": "none", "optB88-vdW": "none", "RPBE": "none", "agreement": "No functional has one.", "rev-vdW-DF2, if every adsorbate crowds every other": "none", "rev-vdW-DF2, if a metal atom can join or leave the film with one halogen, as at a kink": "none"}}